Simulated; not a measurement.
{"formula": "Mg3TeSe2", "space_group": "Cc", "property": "point defect", "of": {"defect": "V on Mg's site", "site": ["Mg", "4a", 0.031, 0.4057, 0.0222]}, "method": {"name": "HSE06 supercell at one k-point, with the atoms held where r²SCAN+rVV10 left them after a search in PBEsol, and corrected for its size", "program": "VASP 6.6.1, with our DFT code for the band gap and the permittivities, and pydefect 0.10.1 for the correction", "known_error": "Twelve levels of V to Ni in five semiconductors, none an oxide or halide, lay 0.2 eV too near the valence band on average and up to 0.75."}, "notes": ["Charges from +3 to −3 were calculated, in a supercell of 48 atoms whose images lie 11.4 Å apart. There, at one mean-value k-point, away from Γ, VASP relaxed 38 defect structures with PBEsol, and then, with r²SCAN+rVV10, the best at each charge that the defect held. A relaxation stops, often at its first step in the second functional, once it is predicted to gain under 4 meV more in the first or 8 meV in the second, and that gain is counted. One that runs out of steps may have up to 50 meV left. The size correction (after Kumagai and Oba) uses a static permittivity of 6.9 to 7.0 by axis. Of three sites it is on the one that is lowest at a charge of +3, by 0.20 and 0.20 eV in PBEsol. Its other charges were started only there, and on another site its levels may differ.", "Where V has a partly filled d or f shell, its levels are less sure, since its structures and spins come from semilocal functionals, and a hybrid too can misplace such a shell.", "Only the nearest neighbours are listed, so longer bonds may be left out.", "The remaining notes are on the crystal's structure and ground state.", "The gap in r²SCAN+rVV10 is typically 20 to 30% too narrow, by our tests.", "With spin–orbit coupling a gap in r²SCAN+rVV10 is usually too narrow, so it needn't be nearer the real one than the gap without."], "caution": "Some of these results are doubtful; see the notes after them.", "structure": {"cell": {"a": 7.461, "b": 12.939, "c": 7.452, "beta": 109.3}, "sites": [["Mg", "4a", 0, 0.0824, 0], ["Mg", "4a", 0.0262, 0.239, 0.5018], ["Mg", "4a", 0.031, 0.4057, 0.0222], ["Te", "4a", 0.3934, 0.086, 0.1308], ["Se", "4a", 0.3928, 0.2544, 0.6339], ["Se", "4a", 0.3947, 0.4175, 0.1332]], "relaxed_in": "r²SCAN+rVV10", "starting_structure": "a calculated one from the Alexandria database"}, "values": {"host_band_gap_eV": 3.24, "stable_charges": [1, 0], "transition_levels": [{"charges": "+1/0", "above_valence_band_eV": 1.31, "below_conduction_band_eV": 1.93}]}, "ground_state": {"method": "r²SCAN+rVV10", "program": "our DFT code", "energy_above_hull_meV_per_atom": 27, "magnetic_order": "none"}, "notes_on_the_results": {"notes": ["VASP then ran HSE06 on four of the defect's structures and on the perfect cell, with the atoms held. Those are the states that were stable in r²SCAN or might become so, with any other spin that lay lowest in PBEsol but that neither of the two could hold, and the hybrid hasn't tested any other charge. The valence-band top is the perfect cell's highest level, moved by r²SCAN's step from its k-point to the true top, and the gap of 3.2 eV is HSE06's by our DFT code. These values leave out spin–orbit coupling, which narrows the ground state's gap by 0.13 eV.", "As the Fermi level rises through the gap, the defect's charge goes from +1 to 0. (+1/0) lies 1.31 eV above the valence-band top and 1.93 eV below the conduction-band bottom. No negative state was found to be stable in the gap (though the crossing (0/−1) lies only 0.04 eV inside the conduction band).", "Counting from the valence-band top, the study from r²SCAN+rVV10's energies, in the same gap, has (+1/0) at 1.55 eV; (0/−1) at 3.20 eV.", "At a charge of +1, with two unpaired electrons and 92% of the atoms' spin on one V, it has 2 Se at 2.47 Å and 2 Te at 2.67 Å, where Mg had 2 Se at 2.57 Å and 2 Te at 2.77 Å. At a charge of 0, with three unpaired electrons and 97% of the atoms' spin on one V, it has 2 Se at 2.56 Å and 2 Te at 2.77 Å, where Mg had 2 Se at 2.57 Å and 2 Te at 2.77 Å.", "HSE06 often makes so wide a gap too narrow, by a few tenths of an eV or, in the widest, by over 2 eV, so levels may lie further from one edge or both than is given, and one just inside the true gap may be missed."]}, "run_times": {"this_property": ["Our DFT code, r²SCAN single point, 2 runs (12 atoms): 14 s (3×3×3 k-mesh) and 37 s (5×5×5 k-mesh) on 4 vCPUs (AMD EPYC).", "Our DFT code, r²SCAN single point with band energies (12 atoms, 3×3×3 k-mesh, bands at 77 k-points): 17 s on 16 vCPUs (AMD EPYC).", "Our DFT code, r²SCAN single point with band energies, 2 runs (12 atoms): 19 s (3×3×3 k-mesh, bands at 10 k-points) and 27 s (4×4×4 k-mesh, bands at 4 k-points) on 4 vCPUs (AMD EPYC).", "Our DFT code, HSE06 single point with band energies (12 atoms, 3×3×3 k-mesh, bands at 2 k-points): 2.1 min on 16 vCPUs (AMD EPYC).", "Our DFT code, r²SCAN DFPT Γ-point phonons, permittivity and Born charges with their ground state (12 atoms, 3×3×3 k-mesh, further k-points of its own for the field's response): 74 s on 16 vCPUs (AMD EPYC).", "pydefect, finite-size charge corrections, 43 runs: 2 to 3 s each on 4 vCPUs (AMD EPYC), summing to 96 s.", "Its runs, timed or not, include those on the perfect crystal, and the semilocal search for the defect's structures."]}}